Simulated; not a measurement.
{"formula": "ZnNiRhO4", "space_group": "Imma", "property": "magnetic moments under pressure", "method": {"name": "r²SCAN+U (U = 2.4 eV on Ni), from cells of slightly less and more volume with the shape and atoms relaxed, at 0 K", "program": "dft", "known_error": "In our tests of r²SCAN on three strongly magnetic metals, the net moment's fall with pressure was within 12% of the measured one in two of them, but three times too small in YFe₂, and in 29 crystals whose d ln m/d ln V was 1 or more, another meta-GGA found no magnetic order in half, and typically differed by a factor of two in the rest."}, "notes": ["The remaining notes are on the crystal's structure and ground state.", "r²SCAN+U can choose the wrong magnetic order, or give one to a crystal that really has none."], "caution": "The crystal's structure or ground state is in some doubt; see the notes after the results.", "structure": {"cell": {"a": 5.84, "b": 6.009, "c": 8.473}, "sites": [["Zn", "4e", 0, 0.25, 0.638], ["Ni", "4c", 0.25, 0.25, 0.25], ["Rh", "4a", 0, 0, 0], ["O", "8h", 0, 0.0216, 0.2332], ["O", "8i", 0.2309, 0.25, 0.003]], "relaxed_in": "r²SCAN+U (U = 2.4 eV on Ni)", "starting_structure": "a calculated one from the Alexandria database"}, "values": {"log_moment_slope_with_log_volume": 0.7, "hydrostatic_bulk_modulus_GPa": 182}, "ground_state": {"method": "r²SCAN+U", "program": "dft", "energy_above_hull_meV_per_atom": 6, "magnetic_order": "ferrimagnetic"}, "notes_on_the_results": {"notes": ["With 2% less and more volume (steps of 0.02 in ln V), and the shape and atoms relaxed, in the same magnetic order, the pressure changes by +3.81 and −3.48 GPa, which is a bulk modulus of 182 GPa. Each 1% of volume changes a by 0.38%, b by 0.29% and c by 0.33%.", "The integral of the spin density's size, which is 0.34 μB per atom, changes by −1.45% when squeezed and by +1.36% when stretched, so d ln m/d ln V is 0.70. The net moment doesn't change.", "The remaining notes are on the crystal's structure and ground state.", "The crystal comes out as a metal with its U, which suits insulators: a U favours moments, and an order of charges or orbitals that would open a gap can be missed.", "The ground state leaves out spin–orbit coupling, which is strong on Rh, and can change or remove the moments, and with them the order and any gap."]}, "run_times": {"this_property": ["r²SCAN+U relaxation in a fixed cell, 6 runs (14 atoms, 576 k-points, spin-polarised): from 20 s to 68 s (both of those: 4 steps) on 16 vCPUs, summing to 3.7 min."]}}